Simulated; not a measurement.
{"formula": "BaZrO3", "space_group": "I4/mcm", "property": "point defect", "of": {"defect": "K on Ba's site"}, "method": {"name": "DD-RSH-CAM supercell at one k-point, with the atoms held where r²SCAN left them after a search in PBEsol, and corrected for its size", "program": "VASP 6.6.1, with our DFT code for the band gap and the permittivities, and pydefect 0.10.1 for the correction", "known_error": "Four deep acceptors' levels were 0.4 to 1.2 eV deeper than measured."}, "notes": ["Charges from +1 to −1 were calculated, in a supercell of 60 atoms whose images lie 10.3 Å apart. There, at one mean-value k-point, away from Γ, VASP relaxed eight defect structures with PBEsol, and then, with r²SCAN, the best at each charge that the defect held. A relaxation stops, often at its first step in the second functional, once it is predicted to gain under 4 meV more in the first or 8 meV in the second, and that gain is counted. One that runs out of steps may have up to 50 meV left. The size correction (after Kumagai and Oba) uses a static permittivity of 53.", "VASP then ran DD-RSH-CAM on three of the defect's structures and on the perfect cell, with the atoms held. Those are the states that were stable in r²SCAN or might become so, and the hybrid hasn't tested any other charge. The valence-band top is the perfect cell's highest level, moved by r²SCAN's step from its k-point to the true top, and the gap of 5.8 eV is DD-RSH-CAM's by our DFT code. DD-RSH-CAM's share of exact exchange falls from 100% at short range to 22% at long range, which is the inverse of the crystal's electronic permittivity, and is half way between at 0.3 Å. Where a band edge is made of d levels whose shell isn't full, DD-RSH-CAM's gap can be far too wide: by 1 to 3 eV in the monoxides from MnO to NiO (Liu et al., 2020, J. Phys.: Condens. Matter 32, 015502). In our tests it is 0.7 eV too wide in TiO₂, whose shell is empty, and in LiCoO₂, whose cobalt has no moment, it is 6.5 eV where HSE06 gives 4.2.", "This K has no valence electron left to give once the defect's charge is −1, so at +1 the further holes are on the host's atoms, some of which may have formed a new bond. Only the nearest neighbours are listed, so longer bonds may be left out.", "The remaining notes are on the crystal's structure and ground state.", "The gap in r²SCAN is typically 20 to 30% too narrow, by our tests."], "caution": "Some of these results are doubtful; see the notes after them.", "values": {"host_band_gap_eV": 5.82, "stable_charges": null, "transition_levels": [{"charges": "+1/0", "above_valence_band_eV": null, "below_conduction_band_eV": null}, {"charges": "0/-1", "above_valence_band_eV": null, "below_conduction_band_eV": null}]}, "structure": {"cell": {"a": 5.946, "c": 8.412}, "sites": [["Ba", "4b", 0, 0.5, 0.25], ["Zr", "4c", 0, 0, 0], ["O", "4a", 0, 0, 0.25], ["O", "8h", 0.2429, 0.7429, 0]], "relaxed_in": "r²SCAN", "starting_structure": "a calculated one from the Materials Project"}, "ground_state": {"method": "r²SCAN", "program": "our DFT code", "energy_above_hull_meV_per_atom": 0, "magnetic_order": "none"}, "notes_on_the_results": {"notes": ["The study in r²SCAN has these doubts. A hole traps itself beside it by 0.45 eV, and in the perfect crystal by 0.36 eV, so the defect hardly binds it, and the energy and levels at a charge of 0 aren't counted. The hybrid ran only on its structures, so a level beside a charge of 0 isn't settled here either.", "As the Fermi level rises through the gap, the defect's charge seems to go from +1 to 0, then −1. (+1/0) isn't settled, and came out 1.06 eV above the valence-band top and 4.77 eV below the conduction-band bottom. (0/−1) isn't settled, and came out 1.15 eV above the valence-band top and 4.68 eV below the conduction-band bottom.", "Counting from the valence-band top, the study from r²SCAN's energies, in HSE06's gap of 4.7 eV, has (+1/0) unsettled at 0.05 eV; (0/−1) at 0.45 eV. That puts (0/−1) 4.25 eV below HSE06's conduction-band bottom. That study's energy at a charge of 0 isn't plain r²SCAN's, whose self-interaction tends to spread a carrier. The trapped hole's energy is taken from its orbital, as calculated in the same structure without that carrier. Not all of that study's levels are settled.", "At a charge of −1, it has 12 O at 3.00 to 3.07 Å and 8 Zr at 3.62 Å, where Ba had 12 O at 2.93 to 3.02 Å and 8 Zr at 3.64 Å. At a charge of 0, with one unpaired electron and 72% of the atoms' spin on one O, it has 12 O at 2.96 to 3.09 Å and 5 Zr at 3.61 Å, where Ba had 12 O at 2.93 to 3.02 Å and 5 Zr at 3.64 Å. At a charge of +1, it has 11 O at 2.53 to 3.19 Å, where Ba had 12 O at 2.93 to 3.02 Å (of which 1 O is now 3.29 Å away), and lies 0.3 Å off the site, and one O atom has moved 1.4 Å off its site.", "At a charge of +1, DD-RSH-CAM leaves a force of 1.3 eV/Å, net of any in the perfect cell, on an atom, so that state might gain up to some tenths of an eV by relaxing. With self-interaction taken out, the study in r²SCAN traps a hole 0.45 eV from the valence-band top, at a charge of 0. Methods can differ by half an eV or more on such a carrier, even on one structure."]}, "run_times": {"this_property": ["Our DFT code, r²SCAN DFPT permittivity and Born charges with their ground state (10 atoms, 75 k-points, further k-points of its own for the field's response): 11 s on 4 vCPUs (AMD EPYC).", "Our DFT code, RPA@r²SCAN dielectric matrix at one q-point with its ground state (10 atoms, 4 k-points, 1,334 empty bands, 150 eV screening cutoff): 26 s on 16 vCPUs (AMD EPYC).", "Our DFT code, DD-RSH-CAM single point (10 atoms, 75 k-points): 21 s on 16 vCPUs (AMD EPYC).", "Our DFT code, r²SCAN single point, 2 runs (10 atoms): 7 s (75 k-points) and 11 s (245 k-points) on 4 vCPUs (AMD EPYC).", "Our DFT code, HSE06 single point (10 atoms, 75 k-points): 12 s on 16 vCPUs (AMD EPYC).", "Our DFT code, r²SCAN single point with band energies (10 atoms, 5×5×5 k-mesh, bands at 4 k-points): 5 s on 4 vCPUs (AMD EPYC).", "Our DFT code, r²SCAN DFPT Γ-point phonons, permittivity and Born charges with their ground state (10 atoms, 75 k-points, further k-points of its own for the field's response): 11 s on 16 vCPUs (AMD EPYC).", "pydefect, finite-size charge corrections, 17 runs: 2 to 3 s each on 4 vCPUs, summing to 42 s.", "Its runs, timed or not, include those on the perfect crystal, and the semilocal search for the defect's structures."]}}